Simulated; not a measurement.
{"formula": "SiAsSe", "space_group": "Pnna", "property": "lattice thermal conductivity", "of": {"temperature_K": 300}, "method": {"name": "the phonons' Boltzmann equation with three-phonon, four-phonon and isotope scattering, and wave-like tunnelling between branches, on forces from r²SCAN+rVV10", "program": "The DFT code, phono3py 4.13 and FourPhonon 1.3, with our own scripts for the force constants", "known_error": "In our test of r²SCAN+rVV10 near 300 K on 14 crystals of layers or chains, and none of molecules, it was typically a factor of 1.4 from the measured value, and mostly too high."}, "notes": ["The crystal is taken as perfectly ordered, and any mixing of its elements on one kind of site, as in a solid solution, would usually lower the conductivity, and greatly if their masses differ widely.", "The conductivity is a mean over directions, for the perfect lattice as it is at 0 K, whether or not that survives to this temperature.", "The force constants were fitted to the forces in 58 randomly displaced supercells, with Born charges found by perturbation theory with r²SCAN.", "Across weak bonds the value is the least sure: in three layered crystals, other random supercells moved it by 11 to 24%, and the ratio of the best direction to the worst by up to 37%.", "The strongest bonds set the cubic forces' share, which says little of a loosely held atom.", "The carriers' medians are weighted by the heat that each mode carries, and that of the free path needn't be the product of the other two. These medians follow whichever modes still carry the heat, so more scattering can raise them.", "The carriers' speed along a direction is only its part that way, and the figures that name no direction are of the mean.", "Branches are counted from the lowest at each wavevector.", "The phonons' mesh has 275 wavevectors, and a listed mode's share of the heat is that of all its equivalent wavevectors together. The modes nearest Γ also stand for the longer waves that the mesh misses, so their shares, and those of the lowest frequencies, depend on the mesh.", "Tunnelling between branches is in the conductivity, and is left out of the shares of the heat and of the medians.", "Wavevectors q are in the reciprocal axes of the conventional cell.", "The remaining notes are on the crystal's structure and ground state.", "The gap in r²SCAN+rVV10 is typically 20 to 30% too narrow, by our tests."], "structure": {"cell": {"a": 4.948, "b": 9.898, "c": 12.035}, "sites": [["Si", "4c", 0.25, 0, 0.2348], ["Si", "4d", 0.702, 0.25, 0.25], ["As", "8e", 0.0729, 0.5889, 0.8642], ["Se", "8e", 0.0638, 0.6531, 0.3846]], "relaxed_in": "r²SCAN+rVV10", "starting_structure": "a guess, made by putting other elements into another crystal's structure, and relaxing or resizing it with learned potentials"}, "values": {"conductivity_W_per_m_K": 6.0, "conductivity_by_axis_W_per_m_K": {"a": 8.2, "b": 8.7, "c": 1.1}, "isotopically_pure_conductivity_W_per_m_K": 6.2, "conductivity_in_100_nm_grains_W_per_m_K": 3.4, "conductivity_by_axis_within_one_100_nm_grain_W_per_m_K": {"a": 4.8, "b": 4.8, "c": 0.57}, "frequency_below_which_heat_is_carried_in_100_nm_grains_cm-1": {"50%": 53, "90%": 135}, "percent_of_heat_by_the_lowest_three_branches_in_100_nm_grains": 33, "lattice_thermal_diffusivity_mm2_per_s": 4.0, "isochoric_heat_capacity_MJ_per_m3_K": 1.5, "heat_carriers": {"median_free_path_nm": 68, "median_speed_km_per_s": 2.1, "median_lifetime_ps": 29, "percent_of_heat_capacity_that_carries_half_the_heat": 1.3}, "heat_carriers_along_the_best_direction": {"median_speed_km_per_s": 2.1, "median_lifetime_ps": 31, "percent_of_heat_capacity_that_carries_half_the_heat": 0.71}, "heat_carriers_along_the_worst_direction": {"median_speed_km_per_s": 1.3, "median_lifetime_ps": 55, "percent_of_heat_capacity_that_carries_half_the_heat": 0.15}, "frequency_below_which_heat_is_carried_cm-1": {"50%": 41, "90%": 116}, "percent_of_heat_by_frequency_cm-1": {"0 to 20": 8, "20 to 40": 42, "40 to 60": 26, "60 to 80": 7, "80 to 100": 5, "100 to 120": 3, "120 to 140": 5, "over 140": 5}, "percent_of_heat_by_branch": {"1": 10, "2": 19, "3": 21, "4": 4, "5": 6, "6": 6, "7 to 72": 34}, "modes_that_carry_the_most_heat": [{"branch": 3, "at": "q = (0, 1/5, 1/5)", "equivalent_wavevectors": 4, "frequency_cm-1": 31, "speed_km_per_s": 3.8, "lifetime_ps": 82, "percent_of_heat": 3.5}, {"branch": 3, "at": "q = (0, 1/5, 0)", "equivalent_wavevectors": 2, "frequency_cm-1": 29, "speed_km_per_s": 4.1, "lifetime_ps": 100, "percent_of_heat": 3.3}, {"branch": 3, "at": "q = (1/11, 0, 0)", "equivalent_wavevectors": 2, "frequency_cm-1": 26, "speed_km_per_s": 4.2, "lifetime_ps": 110, "percent_of_heat": 3.2}, {"branch": 3, "at": "q = (1/11, 0, 1/5)", "equivalent_wavevectors": 4, "frequency_cm-1": 29, "speed_km_per_s": 3.7, "lifetime_ps": 69, "percent_of_heat": 2.5}, {"branch": 2, "at": "q = (1/11, 0, 1/5)", "equivalent_wavevectors": 4, "frequency_cm-1": 24, "speed_km_per_s": 3.3, "lifetime_ps": 76, "percent_of_heat": 2.2}, {"branch": 2, "at": "q = (1/11, 1/5, 0)", "equivalent_wavevectors": 4, "frequency_cm-1": 18, "speed_km_per_s": 2.1, "lifetime_ps": 170, "percent_of_heat": 2.2}, {"branch": 2, "at": "q = (1/11, 0, 0)", "equivalent_wavevectors": 2, "frequency_cm-1": 22, "speed_km_per_s": 3.5, "lifetime_ps": 100, "percent_of_heat": 2.0}, {"branch": 2, "at": "q = (0, 1/5, 1/5)", "equivalent_wavevectors": 4, "frequency_cm-1": 27, "speed_km_per_s": 3.3, "lifetime_ps": 53, "percent_of_heat": 1.7}], "heat_capacity_weighted_anharmonic_linewidth_percent_of_frequency": 0.78, "cubic_forces_at_classical_thermal_displacements_percent_of_harmonic": 15, "four_phonon_percent_of_heat_carrying_phonons_scattering": 9, "tunnelling_percent_of_conductivity": 2}, "ground_state": {"method": "r²SCAN+rVV10", "program": "dft", "energy_above_hull_meV_per_atom": 0, "magnetic_order": "none"}, "notes_on_the_results": {"notes": ["The conductivity would be 12% higher without four-phonon scattering, and 2% lower in the relaxation-time approximation.", "Our own correction for the longest sound waves, which phono3py's mesh samples poorly, gives 12% of the conductivity.", "The grains' walls are taken to scatter every phonon. The conductivity in grains includes 0.14 W/(m K) of tunnelling, which was calculated again with the walls' scattering added to the modes' widths. The values by axis within one grain include tunnelling.", "By the fitted force constants, the lowest optical mode at Γ is 27 cm⁻¹, moving the atoms mostly along b, with 52% of its kinetic energy on Se, 32% on As and 15% on Si; and the lowest mode of the waves that double the cell, at q = (0, 0, 1/2), is 17 cm⁻¹, with 44% of its kinetic energy on Se, 41% on As and 16% on Si. Under 40 cm⁻¹ the fit can be off by tens of cm⁻¹, and can hide a weak instability. A mode can be low because its atoms are heavy, so these shares needn't show which atom is held most loosely.", "A separate calculation of its harmonic spectrum, by frozen waves, found no imaginary mode at its own wavevectors."]}, "run_times": {"this_property": ["Drawing of randomly displaced supercells: 2 s on 4 vCPUs (Intel Xeon).", "r²SCAN+rVV10 single point, 62 runs: from 18 s (72 atoms, 4 k-points) to 90 s (120 atoms, 6 k-points) on 16 vCPUs (AMD EPYC), summing to 40 min.", "r²SCAN DFPT permittivity and Born charges with their ground state (24 atoms, 36 k-points, further k-points of its own for the field's response): 1.8 min on 16 vCPUs (AMD EPYC).", "phono3py and FourPhonon, phonon Boltzmann transport with three-phonon scattering and randomly sampled four-phonon processes, after a fit of force constants to given forces (24 atoms, 275 three-phonon q-points): 4.7 min on 16 vCPUs (AMD EPYC).", "Together these used 12 vCPU-hours."]}}